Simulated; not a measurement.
{"series": "Au on Zn's site in ZnO, at each charge, as a scatterer of heat", "what_changes": "the charge", "about": "These values are gathered from the members' own records, and the series may have further members that aren't given here. A pair of members is compared in the methods that have both. The methods disagree on it if two put it in opposite orders, each by more than any stated margin, and it's otherwise too close to tell if one is within that margin. Signs are counted likewise. A percentage is null where the mean size is within the margin. Agreement between methods doesn't show that they're right.", "quantities": [{"quantity": "the thermal resistivity that 1e20 defects per cm³ add at 300 K, in m K/kW", "methods_and_checks": ["Each value is from VASP's force constants in that method, our T-matrix for one defect, and phono3py's Boltzmann equation, with our own sum over the three lowest branches. HSE06 and PBEsol take part of their force constants from r²SCAN, so the three aren't independent. Scattering by free carriers is left out, and for dopants that give them the measured added resistivity is typically four times r²SCAN's. For other impurities r²SCAN's is typically off by a factor of 1.6, either way. Both missed our pass mark of 1.5. Defects nearly always lower the conductivity, so the tally of signs says little here."], "members": [{"member": "a charge of +1", "note": "In r²SCAN the guest has moved 0.6 Å off the site of the Zn that it replaces, so it isn't a plain substitution.", "r²SCAN": 19.4, "HSE06": 19.0, "PBEsol": 19.7}, {"member": "a charge of −1", "note": "In r²SCAN the guest has moved 0.7 Å off the site of the Zn that it replaces, so it isn't a plain substitution.", "r²SCAN": 24.5, "HSE06": 22.1, "PBEsol": 25.0}], "agreement": {"all methods": {"on_each_member's_sign": {"agree": 2, "disagree": 0}, "on_each_pair's_order": {"agree": 1, "disagree": 0}}, "HSE06 against r²SCAN": {"on_each_member's_sign": {"agree": 2, "disagree": 0}, "on_each_pair's_order": {"agree": 1, "disagree": 0}, "mean_difference": -1.4, "mean_absolute_difference_as_percent_of_the_mean_size": 6.4, "mean_absolute_difference_in_changes_between_members_as_percent_of_their_mean_size": 39.2}, "PBEsol against r²SCAN": {"on_each_member's_sign": {"agree": 2, "disagree": 0}, "on_each_pair's_order": {"agree": 1, "disagree": 0}, "mean_difference": 0.4, "mean_absolute_difference_as_percent_of_the_mean_size": 1.8, "mean_absolute_difference_in_changes_between_members_as_percent_of_their_mean_size": 3.9}}}, {"quantity": "the fall in the conductivity, as a mean over directions, at 300 K with 1e20 defects per cm³, in per cent", "methods_and_checks": ["Each value is from VASP's force constants in that method, our T-matrix for one defect, and phono3py's Boltzmann equation, with our own sum over the three lowest branches. HSE06 and PBEsol take part of their force constants from r²SCAN, so the three aren't independent. Scattering by free carriers is left out, and for dopants that give them the measured added resistivity is typically four times r²SCAN's. For other impurities r²SCAN's is typically off by a factor of 1.6, either way. Both missed our pass mark of 1.5. Defects nearly always lower the conductivity, so the tally of signs says little here."], "members": [{"member": "a charge of +1", "note": "In r²SCAN the guest has moved 0.6 Å off the site of the Zn that it replaces, so it isn't a plain substitution.", "r²SCAN": 46.9, "HSE06": 49.4, "PBEsol": 46.4}, {"member": "a charge of −1", "note": "In r²SCAN the guest has moved 0.7 Å off the site of the Zn that it replaces, so it isn't a plain substitution.", "r²SCAN": 52.8, "HSE06": 53.3, "PBEsol": 52.4}], "agreement": {"margin": 1.0, "all methods": {"on_each_member's_sign": {"agree": 2, "disagree": 0}, "on_each_pair's_order": {"agree": 1, "disagree": 0}}, "HSE06 against r²SCAN": {"on_each_member's_sign": {"agree": 2, "disagree": 0}, "on_each_pair's_order": {"agree": 1, "disagree": 0}, "mean_difference": 1.5, "mean_absolute_difference_as_percent_of_the_mean_size": 3.0, "mean_absolute_difference_in_changes_between_members_as_percent_of_their_mean_size": 33.9}, "PBEsol against r²SCAN": {"on_each_member's_sign": {"agree": 2, "disagree": 0}, "on_each_pair's_order": {"agree": 1, "disagree": 0}, "mean_difference": -0.45, "mean_absolute_difference_as_percent_of_the_mean_size": 0.9, "mean_absolute_difference_in_changes_between_members_as_percent_of_their_mean_size": 1.7}}}, {"quantity": "the guest's mean stiffness against being moved alone, as a change in per cent from that of the atom that it replaces", "methods_and_checks": ["Each value is from VASP's force constants in that method, our T-matrix for one defect, and phono3py's Boltzmann equation, with our own sum over the three lowest branches. HSE06 and PBEsol take part of their force constants from r²SCAN, so the three aren't independent. Scattering by free carriers is left out, and for dopants that give them the measured added resistivity is typically four times r²SCAN's. For other impurities r²SCAN's is typically off by a factor of 1.6, either way. Both missed our pass mark of 1.5."], "members": [{"member": "a charge of +1", "note": "In r²SCAN the guest has moved 0.6 Å off the site of the Zn that it replaces, so it isn't a plain substitution.", "r²SCAN": 31.0, "HSE06": 55.0, "PBEsol": 37.0}, {"member": "a charge of −1", "note": "In r²SCAN the guest has moved 0.7 Å off the site of the Zn that it replaces, so it isn't a plain substitution.", "r²SCAN": 1.0, "HSE06": 1.0, "PBEsol": 11.0}], "agreement": {"margin": 2.0, "all methods": {"on_each_member's_sign": {"agree": 1, "disagree": 0, "too_close_to_tell": 1}, "on_each_pair's_order": {"agree": 1, "disagree": 0}}, "HSE06 against r²SCAN": {"on_each_member's_sign": {"agree": 1, "disagree": 0, "too_close_to_tell": 1}, "on_each_pair's_order": {"agree": 1, "disagree": 0}, "mean_difference": 12.0, "mean_absolute_difference_as_percent_of_the_mean_size": 75.0, "mean_absolute_difference_in_changes_between_members_as_percent_of_their_mean_size": 80.0}, "PBEsol against r²SCAN": {"on_each_member's_sign": {"agree": 1, "disagree": 0, "too_close_to_tell": 1}, "on_each_pair's_order": {"agree": 1, "disagree": 0}, "mean_difference": 8.0, "mean_absolute_difference_as_percent_of_the_mean_size": 50.0, "mean_absolute_difference_in_changes_between_members_as_percent_of_their_mean_size": 13.3}}}]}